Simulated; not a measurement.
{"formula": "Ag10Si4O13", "space_group": "P-1", "property": "point defect", "of": {"defect": "F on O's site", "site": ["O", "2i", 0.0158, 0.791, 0.1226]}, "method": {"name": "HSE06 supercell at one k-point, with the atoms held where r²SCAN left them after a search in PBEsol, and corrected for its size", "program": "VASP 6.6.1, with our DFT code for the band gap and the permittivities, and pydefect 0.10.1 for the correction"}, "notes": ["Only the nearest neighbours are listed, so longer bonds may be left out.", "A shallow level's depth isn't the hybrid's own, since the model takes its mass and permittivity from the study in r²SCAN.", "The remaining notes are on the crystal's structure and ground state.", "r²SCAN puts Cu's and Ag's filled d levels too high, so such a compound's gap is typically 0.8 to 1.5 eV too narrow, and can close."], "caution": "Some of these results are doubtful; see the notes after them.", "values": {"host_band_gap_eV": 1.63, "stable_charges": [1, 0], "transition_levels": [{"charges": "+1/0", "above_valence_band_eV": 1.58, "below_conduction_band_eV": 0.05, "kind": "shallow donor"}]}, "structure": {"cell": {"a": 7.996, "b": 9.211, "c": 11.367, "alpha": 112.49, "beta": 98.25, "gamma": 101.56}, "sites": [["Ag", "2i", 0.0114, 0.1968, 0.076], ["Ag", "2i", 0.1231, 0.5983, 0.1341], ["Ag", "2i", 0.1678, 0.7192, 0.4202], ["Ag", "2i", 0.1539, 0.4058, 0.4205], ["Ag", "2i", 0.2131, 0.1654, 0.5626], ["Ag", "2i", 0.3208, 0.3695, 0.9295], ["Ag", "2i", 0.3049, 0.0693, 0.0606], ["Ag", "2i", 0.3836, 0.7673, 0.0431], ["Ag", "2i", 0.4269, 0.8691, 0.3282], ["Ag", "2i", 0.4297, 0.267, 0.4076], ["Si", "2i", 0.0716, 0.966, 0.2499], ["Si", "2i", 0.2159, 0.577, 0.7451], ["Si", "2i", 0.2637, 0.9106, 0.7344], ["Si", "2i", 0.4464, 0.5118, 0.2511], ["O", "2i", 0.0158, 0.791, 0.1226], ["O", "2i", 0.1093, -0.005, 0.7082], ["O", "2i", 0.1154, 0.4093, 0.6166], ["O", "2i", 0.1572, 0.7287, 0.7216], ["O", "2i", 0.1691, 0.5797, 0.8793], ["O", "2i", 0.1768, 0.1185, 0.2231], ["O", "2i", 0.1893, 0.9588, 0.376], ["O", "2i", 0.2745, 0.4215, 0.1271], ["O", "2i", 0.3675, 0.8872, 0.6208], ["O", "2i", 0.3894, 0.5578, 0.3892], ["O", "2i", 0.3914, 0.0143, 0.8809], ["O", "2i", 0.4311, 0.6176, 0.7606], ["O", "2i", 0.4318, 0.3268, 0.7556]], "relaxed_in": "r²SCAN", "starting_structure": "a measured one from the Crystallography Open Database"}, "ground_state": {"method": "r²SCAN", "program": "our DFT code", "energy_above_hull_meV_per_atom": 23, "magnetic_order": "none"}, "notes_on_the_results": {"notes": ["Charges from +1 to −1 were calculated, in a supercell of 108 atoms whose images lie 10.9 Å apart. There, at one mean-value k-point, away from Γ, VASP relaxed twelve defect structures with PBEsol, and then, with r²SCAN, the best at each charge that the defect held. A relaxation stops, often at its first step in the second functional, once it is predicted to gain under 4 meV more in the first or 8 meV in the second, and that gain is counted. One that runs out of steps may have up to 50 meV left. The size correction (after Kumagai and Oba) uses a static permittivity of 9.8 to 15.2 by axis. Of three sites it is on the one that is lowest at a charge of +1, by 0.18 and 1.17 eV in PBEsol. Its other charges were started only there, and on another site its levels may differ. Of the 13 sites that O has, only three were calculated.", "VASP then ran HSE06 on two of the defect's structures and on the perfect cell, with the atoms held. Those are the states that were stable in r²SCAN or might become so, and the hybrid hasn't tested any other charge. The valence-band top is the perfect cell's highest level, moved by r²SCAN's step from its k-point to the true top, and the gap of 1.6 eV is HSE06's by our DFT code.", "As the Fermi level rises through the gap, the defect's charge goes from +1 to 0. (+1/0) is shallow: no deeper state of its electron was found, and a hydrogen-like model with a calculated band mass of 0.52 free-electron masses binds it by roughly 0.052 eV. No negative state was found to be stable in the gap.", "Counting from the valence-band top, the study from r²SCAN's energies, in the same gap, has (+1/0) shallow, about 0.052 eV from the conduction-band bottom by a hydrogen-like model.", "At a charge of +1, it has 1 Si at 1.65 Å, where O had 1 Si at 1.62 Å and 2 Ag at 2.16 to 2.29 Å (of which 2 Ag are now 2.50 to 2.58 Å away).", "In HSE06 some of the charge is in a band at a charge of 0, so that state is left out.", "At a charge of −1 the extra electrons spread widely from each of the search's usual starting structures that settled in PBEsol, whose conduction band lies too low. So three distorted starting structures were relaxed again at a k-point where that band lies 0.38 eV higher. The lowest structure that kept those electrons localised was relaxed in r²SCAN at the usual k-point, but gave no such state there. A DX centre isn't ruled out.", "These further numbers aren't settled. A state at a charge of 0 isn't counted, since some of the charge is in a band. If it is counted, then by HSE06's own states, at +1 and 0, (+1/0) lies 1.25 eV inside the conduction band. The energy of so spread an electron depends on the cell. At its one k-point, the perfect crystal's lowest empty level lies 0.50 eV above the conduction-band bottom, and the electron gains up to 0.09 eV by exchange with itself.", "The remaining notes are on the crystal's structure and ground state.", "The crystal's relaxation moved far from the starting structure."], "on_the_method": {"known_error": "Twenty donors' levels were 0.13 eV from measured ones on average, but the eight deeper than 0.1 eV were 0.3 off and the worst 1.2."}}, "run_times": {"this_property": ["Our DFT code, r²SCAN single point (54 atoms, 18 k-points): 15 s on 16 vCPUs (AMD EPYC).", "Our DFT code, HSE06 single point with band energies (54 atoms, 12 k-points, bands at 1 k-point): 7.5 min on 32 vCPUs (AMD EPYC).", "Our DFT code, r²SCAN single point with band energies (54 atoms, 36 k-points, bands at 4 k-points): 28 s on 16 vCPUs (AMD EPYC).", "Our DFT code, r²SCAN DFPT Γ-point phonons, permittivity and Born charges with their ground state (54 atoms, 60 k-points, further k-points of its own for the field's response): 61 min on 16 vCPUs (AMD EPYC).", "pydefect, finite-size charge corrections, 13 runs: 2 to 4 s each on 4 vCPUs (Intel Xeon), summing to 29 s.", "Its runs, timed or not, include those on the perfect crystal, and the semilocal search for the defect's structures."]}}